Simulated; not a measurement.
{"formula": "Co2NiZnC", "space_group": "P4/mmm", "property": "optical response and colour of a metal", "method": {"name": "r²SCAN", "program": "dft", "known_error": "In our tests on 21 metals, its reflectance near 633 nm missed the measured one by 4 percentage points in the median, but by 19 to 28 in copper, TiN and AuAl₂, and in an earlier test by 38 in VN."}, "notes": ["The spectrum is that of independent particles, without local fields or spin–orbit coupling. The free electrons' damping isn't calculated, but taken as 0.1 eV. The transitions between bands are smeared by 0.1 eV, and their lifetimes, which would smooth peaks and dips, are left out.", "A reflectance is a flat surface's at normal incidence, and the colour is that of its mirror reflection in daylight. They and ε are means over polarisations. The film is free-standing and has that mean ε, and the sunlight is AM1.5G. The sphere is far smaller than the wavelength, and a value for a range is a mean over photon energy.", "These are the figures of the magnetic order that is given, and can change much with that order. The plasma energy and colour can be far off if the moments are false.", "The lowest plasmon is taken as the first energy at which ε₁ rises through zero with an ε₂ under 2, or under 5 if that zero is sharp. The strongest peak of energy loss can lie far higher. Over 8 eV ε₁ often grazes zero, so the plasmon can be many eV wide, and another zero could have counted. Its energy hasn't been tested against measurement.", "The remaining notes are on the crystal's structure and ground state.", "r²SCAN puts the magnetic metals Cr, Fe and Co too low in energy beside many of their compounds, so one that has been made can seem unstable, most of all where that element is among its competing phases.", "r²SCAN can give a metal moments that are too large, or that the real one lacks, and can choose the wrong order."], "values": {"unscreened_plasma_energy_of_free_electrons_eV": 1.54, "least_unscreened_plasma_energy_over_polarisations_eV": 1.35, "polarisation_of_plasmon_and_onset": "across c", "lowest_plasmon_eV": 16.51, "interband_onset_eV": null, "reflectance_percent": {"450 nm": 41, "550 nm": 52, "633 nm": 58, "650 nm": 59}, "permittivity_at_633_nm": {"ε1": -4.8, "ε2": 19}, "interband_ε2": {"0.5 eV": 31, "0.75 eV": 37, "1 eV": 32, "1.25 eV": 40, "1.5 eV": 34, "2 eV": 18, "3 eV": 8.5, "5 eV": 9.3}, "plasmonic_quality_−ε1/ε2_at_633_nm": 0.25, "colour_CIELAB": {"L*": 78, "a*": -1, "b*": 12, "C*": 12}, "sunlight_absorbed_by_an_opaque_piece_percent": 45, "daylight_through_a_10_nm_film_percent": 29, "width_of_hyperbolic_range_eV": 0.0, "absorption_of_a_small_sphere_in_water_um2_per_um3": {"400 to 700 nm": 20, "700 to 1350 nm": 3.7}, "mean_interband_ε2_from_800_to_2500_nm": 35}, "structure": {"cell": {"a": 3.743, "c": 3.739}, "sites": [["Co", "2e", 0, 0.5, 0.5], ["Ni", "1a", 0, 0, 0], ["Zn", "1c", 0.5, 0.5, 0], ["C", "1b", 0, 0, 0.5]], "relaxed_in": "r²SCAN", "starting_structure": "a calculated one from the Alexandria database"}, "ground_state": {"method": "r²SCAN", "program": "dft", "energy_above_hull_meV_per_atom": 136, "magnetic_order": "antiferromagnetic"}, "notes_on_the_results": {"notes": ["The free electrons' plasma energy is 1.54 eV (1.6 across c and 1.4 along c). The plasmon is given for light polarised across c, where the crystal conducts best. That polarisation's ε₁ first rises through zero at 0.13 eV, but with an ε₂ of 131 that is too damped to count as a plasmon. The lowest zero that is sharp, or has little loss, is the plasmon at 16.51 eV.", "Up to 8 eV, the mean ε₂ of the transitions between bands has local peaks of 43 at 1.3 eV and 11 at 6.0 eV. For light polarised across c, the ε₂ of the transitions between bands is already over 1 at 0.3 eV, the lowest energy that is looked at, so no onset is given. A clear window, in which it stays under 1 just above the plasmon, is looked for only where the plasmon lies under 5 eV.", "At 633 nm, depending on the polarisation, it reflects 56% across c and 62% along c, a contrast of 6 points.", "The absorption of a small sphere of it in water has no strong, clear peak between 0.5 and 5 eV, but rises to 40 μm² per μm³ by 5 eV. The sphere's plasmon needs ε₁ near −3.5 and a small ε₂.", "From 1.36 eV to 1.66 eV, ε₁ is negative for one polarisation and positive for another, and that is the widest of several such stretches. But to count as hyperbolic it has to be larger in size than ε₂ in both, and no such range is 0.05 eV wide. Within that stretch it comes nearest at 1.48 eV, where ε is −5.1 + 31i across c and 18 + 43i along c."]}, "run_times": {"this_property": ["r²SCAN single point with independent-particle optics (5 atoms, 1,694 k-points, 847-point k-mesh for the optics, 69 bands, k·p interpolation between the k-points, spin-polarised): 53 s on 4 vCPUs (AMD EPYC)."]}}